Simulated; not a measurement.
{"formula": "SrPd3Ge2", "space_group": "Imma", "property": "orbital make-up of the electronic states", "method": {"name": "r²SCAN, with Löwdin's projections of the states", "program": "our DFT code", "known_error": "In our tests on 61 crystals, our DFT code and VASP agreed within 0.05 eV on a centre and 1 point on a share nine times in ten, but another choice of orbitals often changes a share by 10 to 60% of itself, and typically moves a centre by 0.1 eV, or by 0.3 for an early metal's d and 0.7 for a metal's p."}, "notes": ["Our DFT code projects the states on free atoms' orbitals, made orthogonal by Löwdin's method, and our own script averages over energy, so counts and shares are approximate.", "A shell's centre is the mean energy of the middle 80% of its filled states, over all its element's atoms, and its marks are the means around their 10% and 90% points. Its count includes its share of the bonds, so a formally empty shell has one too.", "Energies are from the Fermi level, and states are counted down to −12 eV, or −17 for Ge 4s and Ge 4p. A shell may have gaps between its marks, so its centre is a mean and needn't be a level. Weight in a distant band can pull a mark far out, and the centre too.", "Densities of states are of both spins, and are converged to about 5%, except beside narrow peaks and in dips. Those at the Fermi level are averaged over about 0.1 eV, so beside a steep edge they take in its tail.", "The rest of the states lies in shells that aren't named, such as most elements' outer s, or in no orbital, as between the atoms. Most metals' empty p shells aren't projected on, so their neighbours' counts and shares take in part of that weight.", "The empty d shell of Sr is projected on for the shares, and not for the counts.", "The d shell of Sr is wide enough to take in part of the neighbours' states, so its weight at the Fermi level can be too high."], "structure": {"cell": {"a": 7.412, "b": 10.33, "c": 5.853}, "sites": [["Sr", "4e", 0, 0.25, 0.7136], ["Pd", "4c", 0.25, 0.25, 0.25], ["Pd", "8f", 0.2952, 0, 0], ["Ge", "8h", 0, 0.0815, 0.189]], "relaxed_in": "r²SCAN", "starting_structure": "a guess, made by putting other elements into another crystal's structure, and relaxing or resizing it with learned potentials"}, "values": {"filled_shells": {"Pd 4d": {"electrons_per_atom": 9.4, "centre_eV": -3.63, "lower_mark_eV": -5.3, "upper_mark_eV": -2.2}, "Ge 4s": {"electrons_per_atom": 1.4, "centre_eV": -9.45, "lower_mark_eV": -11.1, "upper_mark_eV": -3.3}, "Ge 4p": {"electrons_per_atom": 3.0, "centre_eV": -3.85, "lower_mark_eV": -6.5, "upper_mark_eV": -0.8}}, "states_at_the_fermi_level_per_eV_per_atom": 0.41, "mean_states_per_eV_per_atom_in_ranges_from_the_fermi_level": {"−1.5 to 0 eV": 0.31, "−0.3 to 0 eV": 0.4, "0 to 0.3 eV": 0.43, "0 to 1.5 eV": 0.42}, "shares_at_the_fermi_level_percent": {"Ge 4p": 30, "Pd 4d": 27, "Sr 4d": 18, "Ge 4s": 5, "the rest": 20}, "states_at_the_fermi_level_per_eV_per_atom_of_its_element": {"Sr 4d": 0.45, "Pd 4d": 0.22, "Ge 4s": 0.066, "Ge 4p": 0.37}}, "ground_state": {"method": "r²SCAN", "program": "our DFT code", "energy_above_hull_meV_per_atom": 11, "magnetic_order": "none"}, "notes_on_the_results": {"notes": ["Within 1.5 eV of the Fermi level the density of states, per eV and atom and averaged over about 0.1 eV, is highest (0.48) at +1.25 eV. Within 1.5 eV of the Fermi level it is lowest (0.20) at −1.00 eV.", "The remaining notes are on the crystal's structure and ground state.", "Another structure of this formula, one from Alexandria in space group C2/m, lies 6 meV per atom below the crystal."]}, "run_times": {"this_property": ["Our DFT code, r²SCAN single point with density of states, 2 runs (12 atoms, 8×8×8 k-mesh, 14×14×14 k-mesh for the density of states): 60 to 61 s each on 16 vCPUs (AMD EPYC).", "Of these, the runs added for the analysis of the shells (methods run: r²SCAN) used 16 vCPU-minutes.", "Of these, the runs added for the analysis of the Fermi level (methods run: r²SCAN) used 16 vCPU-minutes.", "A calculation may also rest on runs that weren't added for it."]}}